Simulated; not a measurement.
{"formula": "K2LiPdF6", "space_group": "I4/mmm", "property": "orbital make-up of the electronic states", "method": {"name": "r²SCAN, with Löwdin's projections of the states", "program": "our DFT code", "known_error": "In our tests on 61 crystals, our DFT code and VASP agreed within 0.05 eV on a centre and 1 point on a share nine times in ten, but another choice of orbitals often changes a share by 10 to 60% of itself, and typically moves a centre by 0.1 eV, or by 0.3 for an early metal's d and 0.7 for a metal's p."}, "notes": ["Our DFT code projects the states on free atoms' orbitals, made orthogonal by Löwdin's method, and our own script averages over energy, so counts and shares are approximate.", "A shell's centre is the mean energy of the middle 80% of its filled states, over all its element's atoms, and its marks are the means around their 10% and 90% points. Its count includes its share of the bonds, so a formally empty shell has one too.", "What a shell has below the lowest energy that is counted, as in the 2s bands of N, O and F, is left out, so its count can be short.", "Energies are from the valence-band top, and states are counted down to −12 eV, or −17 for K 3p. A shell may have gaps between its marks, so its centre is a mean and needn't be a level. Weight in a distant band can pull a mark far out, and the centre too.", "The shares of the highest filled and the lowest empty state are means over any states that are degenerate with them. Those within 0.3 eV can differ, since a flatter band nearby can outweigh that state.", "The rest of the states lies in shells that aren't named, such as most elements' outer s, or in no orbital, as between the atoms. Most metals' empty p shells aren't projected on, so their neighbours' counts and shares take in part of that weight.", "The remaining notes are on the crystal's structure and ground state.", "r²SCAN can choose the wrong magnetic order, or give one to a crystal that really has none."], "caution": "The crystal's structure or ground state is in some doubt; see the notes after the results.", "structure": {"cell": {"a": 5.669, "c": 8.27}, "sites": [["K", "4d", 0, 0.5, 0.25], ["Li", "2a", 0, 0, 0], ["Pd", "2b", 0, 0, 0.5], ["F", "4e", 0, 0, 0.2376], ["F", "8h", 0.2555, 0.2555, 0]], "relaxed_in": "r²SCAN", "starting_structure": "a calculated one from the Materials Project"}, "values": {"filled_shells": {"K 3p": {"electrons_per_atom": 6.0, "centre_eV": -11.58, "lower_mark_eV": -11.7, "upper_mark_eV": -11.5}, "Pd 4d": {"electrons_per_atom": 7.9, "centre_eV": -3.22, "lower_mark_eV": -6.2, "upper_mark_eV": -0.9}, "F 2p": {"electrons_per_atom": 5.7, "centre_eV": -3.66, "lower_mark_eV": -5.6, "upper_mark_eV": -2.0}}, "shares_within_0.3_eV_of_the_valence_band_top_percent": {"Pd 4d": 50, "F 2p": 46, "the rest": 4}, "shares_within_0.3_eV_of_the_conduction_band_bottom_percent": {"Pd 4d": 55, "F 2p": 40, "the rest": 5}, "shares_of_the_highest_filled_state_percent": {"Pd 4d": 50, "F 2p": 45, "the rest": 5}, "shares_of_the_lowest_empty_state_percent": {"Pd 4d": 58, "F 2p": 35, "the rest": 7}}, "ground_state": {"method": "r²SCAN", "program": "our DFT code", "energy_above_hull_meV_per_atom": 4, "magnetic_order": "antiferromagnetic"}, "notes_on_the_results": {"notes": ["The highest energy at which K 3p holds most of the states is −11.44 eV, and the next band begins 4.55 eV above that.", "The remaining notes are on the crystal's structure and ground state.", "Learned potentials relaxed some other structures of this formula and put them higher, and DFT didn't calculate them, so one may still be lower.", "Without a U, the gap in r²SCAN of a compound with moments on an open d shell can be several times too narrow."]}, "run_times": {"this_property": ["Our DFT code, r²SCAN single point with density of states (20 atoms, 100 k-points, 700-point k-mesh for the density of states, spin-polarised): 49 s on 16 vCPUs (Intel Xeon)."]}}